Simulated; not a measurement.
{"material": "amorphous Ge₂₈Se₃₆Te₃₆", "family": "selector and phase-change alloys", "design": {"base": "Te", "second": "Ge", "second_percent": 28, "third": "Se", "third_percent": 36, "fourth": null, "fourth_percent": 0}, "nominal_atomic_percent": {"Ge": 28.0, "Se": 36.0, "Te": 36.0}, "method": "One cell of this glass, which learned potentials quenched from the melt and DFT then relaxed. One cell's values scatter about the glass's. The melts were cooled under a load, which was chosen to bring six trial glasses near their measured densities. So fast a quench leaves more disorder than a real glass has, and the composition may really crystallise or unmix. The cells were relaxed in r²SCAN+rVV10 at one k-point, without spin, first by VASP and then more tightly by our DFT code, which moved this cell's atoms by up to 0.91 Å. The density, the neighbours, the spectrum and HSE06's levels are our DFT code's, of the cells as it left them. The moduli, the formation energy and any dielectric constant are VASP's, of the cells as VASP had left them. A cell counts as relaxed if no force is over 0.15 eV/Å. A learned potential proposes how the ions follow a strain or a field, and directions in which it slides are pinned. That can leave one cell's modulus a fifth too high. The moduli are Voigt's averages, an upper bound. Neighbours are counted within 0.4 Å of the sum of their covalent radii but not across four-membered rings, and their means are over the atoms. The mean bond length averages each kind of bond's median. The formation energy is from the elements' crystals and molecules, whose runs had their own cutoff and k-meshes, with no correction. The electrons' responses are plain r²SCAN's. The spectrum is our DFT code's, of independent electrons on a 2×2×2 mesh, with the empty bands raised by HSE06's shift. Tauc's line is fitted where α is 100,000 to 400,000 per cm. The index is at 1550 nm, from that spectrum alone. The index leaves out the defects' absorption, below the Tauc gap or under 0.25 eV in r²SCAN. From that cut up to the foot of the range of Tauc's fit, or to 0.2 eV above the cut if that is higher, ε₂ is capped by a curve of Tauc's form, (1 − cut/E)², which is scaled to meet the spectrum there, so that ε₂ falls to zero with no step. That shape is a choice. The cut, and the share of ε₂ that the cap keeps, are the whole glass's. A nearly gapless cell's index can be a fifth from the others'.", "check_against_measurements": {"summary": "Against measurements on chalcogenide films and glasses, this method's mean error, and its root-mean-square error in a change, were: density 3% low and 4% (32 cases, and 1 with no value); Young's modulus 14% low and 20% (32 cases); index 7% high and 11% (18 cases); dielectric constant κ 4% high and 24% (8 cases, and 2 with no value); Tauc gap 22% low and 29% (27 cases). Over amorphous materials of all sorts, they were 1% high and 2% for 50 bond lengths, and 1% high and 13% for 53 coordination numbers. Between like materials the Tauc gap did no better than predicting no change. There were too few cases to judge dielectric constant κ. No formation energy or thermal conductivity was compared. The check didn't have the cap on the spectrum, or our DFT code's relaxation, spectra and levels, so the errors with those are untested.", "properties": {"density": {"bar": "met", "least_change_taken_as_resolved": "10%"}, "Young's modulus": {"bar": "missed, with an error in a change of 20%, against a bar of 13% and 44% for predicting no change", "least_change_taken_as_resolved": "22%"}, "refractive index": {"bar": "missed, with an error in a change of 11%, against a bar of 3.5% and 22% for predicting no change", "least_change_taken_as_resolved": "13%"}, "mean bond length": {"bar": "missed, with an error in a change of 2.7% among films, against a bar of 2% and 22% for predicting no change", "least_change_taken_as_resolved": "4%"}, "mean coordination number": {"bar": "missed, with an error in a change of 13% (15% among films), against a bar of 10% and 69% for predicting no change", "least_change_taken_as_resolved": "17%"}}, "failed": {"Tauc gap, between like materials": "an error in a change of 29%, against a bar of 9% and 24% for predicting no change"}}, "atoms_in_the_cell": {"Ge": 28, "Se": 36, "Te": 36}, "density_g_per_cm3": 4.799, "youngs_modulus_gpa": null, "mean_coordination": 2.62, "mean_bond_length_angstrom": 2.52, "formation_energy_ev_per_atom": -0.076, "refractive_index": 3.072, "tauc_gap_ev": 1.076, "bulk_modulus_gpa": null, "shear_modulus_gpa": null, "hse06_gap_between_levels_at_gamma_ev": 1.086, "failures": ["It gave no response to a field. As VASP had left it, its gap in r²SCAN is under 0.25 eV, which is too narrow for a finite field."], "structure_from_the_learned_potential": {"cubic_cell_side_angstrom": 14.81, "positions_angstrom": {"Ge": [[5.246, 10.509, 11.766], [12.911, 8.354, 14.723], [10.579, 5.418, 14.733], [11.299, 13.955, 12.528], [3.043, 10.029, 14.393], [4.919, 0.42, 0.806], [6.908, 14.794, 3.489], [10.853, 11.25, 0.022], [2.109, 3.15, 2.599], [2.09, 8.226, 11.455], [13.681, 10.746, 2.572], [11.206, 7.901, 6.703], [12.242, 5.223, 12.842], [0.298, 0.421, 3.747], [12.771, 1.56, 11.466], [6.728, 8.345, 3.242], [11.727, 0.515, 5.433], [8.363, 14.362, 7.098], [3.417, 3.031, 13.139], [14.693, 6.518, 5.053], [13.728, 3.515, 5.071], [8.514, 11.652, 12.11], [6.225, 2.849, 6.758], [8.119, 5.157, 14.433], [4.412, 3.695, 9.725], [8.327, 5.751, 5.863], [11.871, 0.338, 7.91], [2.027, 12.676, 1.984]], "Se": [[8.819, 10.317, 14.059], [3.001, 13.869, 0.152], [13.606, 14.22, 12.081], [2.993, 4.741, 8.118], [11.481, 2.793, 4.842], [0.451, 9.96, 11.451], [0.43, 1.553, 1.721], [2.126, 13.707, 4.123], [7.384, 10.004, 10.805], [11.499, 5.306, 10.576], [14.561, 8.718, 1.591], [10.854, 7.592, 0.834], [14.032, 5.078, 6.845], [13.042, 14.049, 3.922], [12.614, 10.38, 13.513], [4.35, 4.805, 11.8], [13.964, 6.803, 13.312], [10.451, 1.267, 11.93], [9.65, 0.939, 8.529], [5.376, 10.35, 14.117], [10.77, 13.623, 14.785], [6.756, 7.116, 14.224], [0.498, 1.854, 5.643], [8.099, 4.178, 12.254], [7.998, 3.434, 5.309], [10.646, 12.119, 11.15], [10.412, 5.667, 7.015], [11.148, 3.811, 1.57], [4.116, 8.951, 10.395], [5.316, 1.654, 13.611], [6.682, 3.8, 8.908], [2.5, 7.804, 13.774], [3.897, 1.383, 9.948], [14.529, 12.616, 1.341], [6.173, 0.459, 6.797], [7.054, 14.219, 1.03]], "Te": [[6.235, 6.593, 7.169], [14.393, 4.93, 2.982], [9.334, 9.488, 5.891], [0.063, 13.142, 6.807], [8.962, 7.029, 3.672], [12.595, 7.997, 4.431], [12.639, 8.795, 8.594], [4.549, 1.647, 3.025], [2.158, 8.734, 7.682], [2.291, 7.474, 5.238], [11.062, 10.86, 2.553], [13.935, 10.398, 5.195], [13.384, 2.148, 9.004], [9.213, 2.086, 1.173], [13.836, 3.177, 13.156], [9.609, 13.9, 4.852], [3.536, 11.151, 6.887], [6.129, 12.312, 4.39], [7.219, 13.907, 12.173], [1.839, 1.84, 11.389], [4.746, 13.034, 11.311], [2.225, 12.848, 8.536], [7.278, 10.793, 2.381], [1.135, 6.428, 9.927], [2.972, 10.278, 2.187], [7.437, 12.232, 8.236], [5.581, 8.759, 5.541], [2.442, 4.433, 0.244], [1.783, 11.698, 12.739], [7.763, 6.569, 11.425], [7.149, 3.862, 1.603], [9.798, 10.842, 8.286], [10.396, 7.58, 10.618], [3.762, 3.211, 6.102], [12.649, 12.687, 8.338], [5.286, 6.885, 1.631]]}}, "structure_relaxed_by_dft": {"cubic_cell_side_angstrom": 14.854, "positions_angstrom": {"Ge": [[5.127, 10.368, 11.37], [12.902, 8.501, 14.775], [10.574, 5.66, 0.099], [10.886, 14.077, 12.34], [2.921, 10.044, 14.143], [4.882, 0.124, 0.867], [6.759, 14.058, 3.473], [10.822, 11.284, 14.68], [2.342, 3.121, 2.655], [2.119, 7.865, 11.566], [13.757, 10.991, 2.607], [11.39, 8.089, 6.554], [12.144, 5.284, 13.065], [0.329, 0.374, 3.782], [12.377, 1.847, 11.49], [6.779, 8.142, 3.36], [11.7, 0.749, 5.458], [8.27, 14.578, 6.87], [3.498, 2.848, 13.373], [0.062, 6.631, 4.883], [14.252, 3.529, 5.224], [8.347, 11.584, 11.937], [6.459, 3.01, 6.935], [8.154, 5.119, 14.754], [4.47, 3.677, 10.005], [8.534, 5.805, 6.003], [11.88, 0.631, 7.955], [1.828, 12.757, 1.711]], "Se": [[8.791, 10.27, 13.893], [2.884, 14.011, 14.828], [13.208, 14.466, 11.899], [2.78, 4.966, 8.824], [11.938, 3.108, 5.154], [0.402, 9.48, 11.264], [0.553, 1.624, 1.822], [1.946, 13.461, 3.993], [7.371, 9.903, 10.542], [11.537, 5.72, 10.792], [14.575, 8.948, 1.492], [10.794, 7.886, 0.875], [14.62, 5.265, 6.814], [12.974, 14.328, 3.877], [12.579, 10.398, 13.352], [4.609, 4.589, 12.165], [13.957, 6.695, 13.671], [10.056, 1.392, 11.878], [9.557, 0.806, 8.554], [5.245, 10.396, 13.73], [10.579, 13.645, 14.614], [6.613, 6.983, 14.775], [0.828, 1.708, 5.718], [8.281, 4.396, 12.468], [8.473, 3.439, 5.766], [10.418, 12.227, 10.932], [10.317, 6.184, 7.529], [11.506, 4.315, 1.829], [4.144, 8.406, 10.397], [5.439, 1.605, 13.938], [6.726, 3.71, 9.206], [2.529, 7.732, 13.891], [3.901, 1.36, 10.068], [14.433, 12.782, 1.046], [6.029, 0.692, 6.784], [6.865, 13.679, 1.04]], "Te": [[6.132, 6.568, 7.03], [0.073, 4.795, 2.988], [9.721, 9.825, 5.575], [14.579, 12.954, 6.584], [9.093, 6.94, 3.734], [12.627, 7.724, 4.244], [13.094, 9.165, 8.126], [4.847, 1.055, 3.291], [2.571, 8.268, 7.548], [2.341, 7.842, 4.839], [11.09, 11.038, 2.374], [13.826, 10.429, 5.463], [12.876, 2.761, 9.134], [10.047, 2.319, 1.208], [13.535, 3.094, 13.393], [9.336, 14.723, 4.503], [3.44, 10.909, 7.4], [5.439, 11.652, 4.038], [6.731, 13.628, 12.23], [1.929, 1.657, 11.634], [4.84, 12.814, 10.411], [1.612, 12.495, 8.63], [6.994, 10.434, 2.089], [1.196, 5.574, 10.725], [2.912, 10.415, 1.856], [7.589, 12.303, 7.878], [5.839, 9.041, 5.623], [2.346, 4.352, 0.238], [1.618, 11.44, 12.334], [7.787, 6.758, 11.652], [7.611, 3.431, 1.776], [10.185, 11.439, 7.769], [10.384, 7.815, 11.639], [4.644, 4.534, 5.809], [13.29, 13.493, 9.048], [5.22, 6.496, 2.04]]}}, "structure_as_vasp_had_left_it": {"cubic_cell_side_angstrom": 14.794, "positions_angstrom": {"Ge": [[5.108, 10.471, 11.459], [12.921, 8.364, 14.703], [10.536, 5.479, 0.008], [11.12, 13.916, 12.42], [3.018, 10.013, 14.294], [4.929, 0.323, 0.832], [6.872, 14.732, 3.48], [10.801, 11.157, 14.698], [2.246, 3.138, 2.707], [2.081, 7.994, 11.545], [13.739, 10.778, 2.58], [11.402, 7.96, 6.642], [12.169, 5.145, 12.934], [0.292, 0.393, 3.752], [12.646, 1.589, 11.493], [6.815, 8.423, 3.32], [11.707, 0.575, 5.424], [8.254, 14.478, 6.999], [3.452, 2.957, 13.223], [14.73, 6.485, 4.807], [13.832, 3.478, 5.042], [8.387, 11.533, 11.988], [6.09, 3.015, 6.657], [8.064, 5.209, 14.607], [4.286, 3.776, 9.792], [8.359, 5.828, 5.983], [11.823, 0.455, 7.904], [1.975, 12.693, 1.876]], "Se": [[8.804, 10.131, 13.888], [2.993, 13.872, 0.055], [13.448, 14.206, 12.072], [2.557, 5.006, 8.612], [11.547, 2.878, 4.874], [0.388, 9.66, 11.445], [0.515, 1.568, 1.764], [2.057, 13.593, 4.097], [7.322, 9.906, 10.594], [11.519, 5.44, 10.646], [14.622, 8.777, 1.503], [10.851, 7.681, 0.86], [14.153, 5.162, 6.7], [12.962, 14.087, 3.841], [12.601, 10.332, 13.396], [4.481, 4.712, 11.95], [13.963, 6.622, 13.499], [10.313, 1.282, 11.889], [9.57, 0.97, 8.507], [5.311, 10.433, 13.826], [10.578, 13.52, 14.66], [6.66, 7.175, 14.532], [0.52, 1.753, 5.698], [8.133, 4.28, 12.391], [8.193, 3.48, 5.626], [10.529, 12.074, 11.029], [10.375, 5.918, 7.289], [11.243, 3.948, 1.697], [4.061, 8.614, 10.339], [5.374, 1.616, 13.66], [6.489, 3.857, 8.887], [2.586, 7.728, 13.861], [3.752, 1.452, 9.905], [14.481, 12.654, 1.231], [6.045, 0.597, 6.679], [7.085, 14.122, 1.035]], "Te": [[6.169, 6.797, 7.116], [14.483, 4.78, 2.85], [9.64, 9.657, 5.637], [14.726, 12.986, 6.646], [9.01, 6.989, 3.723], [12.593, 7.887, 4.26], [12.988, 9.037, 8.279], [4.532, 1.556, 3.072], [2.677, 8.179, 7.43], [2.315, 7.457, 4.803], [11.083, 10.879, 2.451], [13.831, 10.367, 5.296], [13.265, 2.308, 9.067], [9.385, 2.19, 1.258], [13.695, 3.046, 13.312], [9.569, 14.004, 4.781], [3.444, 10.808, 6.895], [6.049, 12.215, 4.238], [6.863, 13.646, 12.325], [1.802, 1.821, 11.507], [4.817, 12.964, 10.611], [1.828, 12.251, 8.558], [7.221, 10.775, 2.161], [1.066, 5.787, 10.577], [3.014, 10.34, 2.101], [7.464, 12.303, 8.179], [6.245, 9.206, 5.79], [2.499, 4.409, 0.318], [1.67, 11.53, 12.623], [7.755, 6.621, 11.482], [7.229, 3.805, 1.79], [9.891, 11.012, 8.021], [10.387, 7.595, 11.338], [4.045, 4.092, 5.627], [12.734, 12.864, 8.559], [5.232, 6.854, 1.898]]}}, "notes_on_the_results": {"why_null": "Values of youngs_modulus_gpa, bulk_modulus_gpa and shear_modulus_gpa that aren't known to be sound are left out."}, "run_times": ["melt and quench on a learned NEP in LAMMPS, and an anneal on PET-MAD-S 1.6, 6 runs (100 atoms): 1,349 to 1,398 s each on 4 vCPUs (AMD EPYC).", "r²SCAN+rVV10 relaxation in our DFT code, 6 runs (100 atoms): 111 to 480 s each on 8 vCPUs (AMD EPYC, Intel Xeon).", "r²SCAN optical spectrum and HSE06 levels in our DFT code, 6 runs (100 atoms): 126 to 208 s each on 16 vCPUs (AMD EPYC, Intel Xeon)."]}